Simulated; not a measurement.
{"formula": "Zr4GeSb7", "space_group": "Pm", "property": "Bader charges", "method": {"name": "r²SCAN, with Bader's analysis of the density", "program": "our DFT code", "known_error": "In our tests on over 100 crystals, our DFT code's and VASP's mean charges of an element differed by 0.01 e in the median, and by about 0.3 e at most, in perchlorates, where our DFT code's match a calculation with all the electrons."}, "notes": ["Sites are numbered by element in the order of the structure's list, and are given only where an element's atoms differ by 0.05 e or more.", "A Bader charge is not an oxidation state: in a salt it's usually smaller, and in an alloy it also counts how the atoms share the space.", "Our own script averages the atoms' charges, and gives any maximum of the density on a bond between two like atoms of a non-metal or metalloid to those atoms.", "Electrons between the atoms, as in an electride, count as an atom's unless the density has a maximum there.", "The values leave out spin–orbit coupling."], "values": {"mean_charges_e": {"Zr": 1.47, "Ge": -0.59, "Sb": -0.75}, "charges_of_unlike_sites_e": {"Sb1": -0.88, "Sb2": -0.91, "Sb3": -0.55, "Sb4": -0.62, "Sb5": -0.89, "Sb6": -0.54, "Sb7": -0.9}, "mean_basin_volumes_Å3": {"Zr": 15.6, "Ge": 21.5, "Sb": 28.3}}, "structure": {"cell": {"a": 7.336, "b": 3.979, "c": 9.663, "beta": 90.42}, "sites": [["Zr", "1a", 0, 0, 0], ["Zr", "1a", 0.4935, 0, 0.1722], ["Zr", "1b", 0.019, 0.5, 0.5052], ["Zr", "1b", 0.5192, 0.5, 0.6825], ["Ge", "1a", 0.3909, 0, 0.8854], ["Sb", "1a", 0.3283, 0, 0.4908], ["Sb", "1a", 0.8328, 0, 0.6964], ["Sb", "1a", 0.888, 0, 0.294], ["Sb", "1b", 0.1471, 0.5, 0.8016], ["Sb", "1b", 0.1864, 0.5, 0.1902], ["Sb", "1b", 0.6243, 0.5, 0.3854], ["Sb", "1b", 0.6767, 0.5, 0.9814]], "relaxed_in": "r²SCAN", "starting_structure": "a calculated one from the Materials Project"}, "ground_state": {"method": "r²SCAN", "program": "our DFT code", "energy_above_hull_meV_per_atom": 2, "magnetic_order": "none"}, "run_times": {"this_property": ["Our DFT code, r²SCAN single point with Bader charges (12 atoms, 320 k-points): 27 s on 16 vCPUs (AMD EPYC)."]}}